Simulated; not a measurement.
{"formula": "Hf6IrGa2", "space_group": "P-62m", "property": "Bader charges", "method": {"name": "r²SCAN, with Bader's analysis of the density", "program": "our DFT code", "known_error": "In our tests on over 100 crystals, our DFT code's and VASP's mean charges of an element differed by 0.01 e in the median, and by about 0.3 e at most, in perchlorates, where our DFT code's match a calculation with all the electrons."}, "notes": ["Sites are numbered by element in the order of the structure's list, and are given only where an element's atoms differ by 0.05 e or more.", "A Bader charge is not an oxidation state: in a salt it's usually smaller, and in an alloy it also counts how the atoms share the space.", "Our own script averages the atoms' charges, and gives any maximum of the density on a bond between two like atoms of a non-metal or metalloid to those atoms.", "Electrons between the atoms, as in an electride, count as an atom's unless the density has a maximum there.", "The values leave out spin–orbit coupling."], "structure": {"cell": {"a": 7.818, "c": 3.362}, "sites": [["Hf", "3f", 0.4, 0, 0], ["Hf", "3g", 0.738, 0, 0.5], ["Ir", "1a", 0, 0, 0], ["Ga", "2d", "1/3", "2/3", 0.5]], "relaxed_in": "r²SCAN", "starting_structure": "a calculated one from the Alexandria database"}, "values": {"mean_charges_e": {"Hf": 0.99, "Ir": -2.71, "Ga": -1.61}, "charges_of_unlike_sites_e": {"Hf1": 0.92, "Hf2": 1.06}, "mean_basin_volumes_Å3": {"Hf": 17.4, "Ir": 26.4, "Ga": 23.4}}, "ground_state": {"method": "r²SCAN", "program": "our DFT code", "energy_above_hull_meV_per_atom": 41, "magnetic_order": "none"}, "run_times": {"this_property": ["Our DFT code, r²SCAN single point with Bader charges (9 atoms, 735 k-points): 41 s on 4 vCPUs (AMD EPYC)."]}}